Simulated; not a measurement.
{"formula": "C13H22B2N2Zn", "space_group": "P-1", "property": "Bader charges", "method": {"name": "r²SCAN+rVV10, with Bader's analysis of the density", "program": "our DFT code", "known_error": "In our tests on over 100 crystals, our DFT code's and VASP's mean charges of an element differed by 0.01 e in the median, and by about 0.3 e at most, in perchlorates, where our DFT code's match a calculation with all the electrons."}, "notes": ["Sites are numbered by element in the order of the structure's list, and are given only where an element's atoms differ by 0.05 e or more.", "A Bader charge is not an oxidation state: in a salt it's usually smaller, and in an alloy it also counts how the atoms share the space.", "Our own script averages the atoms' charges, and gives any maximum of the density on a bond between two like atoms of a non-metal or metalloid to those atoms.", "The remaining notes are on the crystal's structure and ground state.", "The gap in r²SCAN+rVV10 is typically 20 to 30% too narrow, by our tests."], "values": {"mean_charges_e": {"N": -1.36, "H": -0.18, "Zn": 1.17, "B": 1.77, "C": 0.16}, "charges_of_unlike_sites_e": {"H1": 0.09, "H2": -0.62, "H3": 0.09, "H4": -0.62, "H5": -0.63, "H6": 0.04, "H7": -0.64, "H8": 0.03, "H9": -0.59, "H10": -0.61, "H11": 0.02, "H12": -0.61, "H13": 0.02, "H14": 0.09, "H15": 0.07, "H16": 0.08, "H17": 0.09, "H18": 0.02, "H19": -0.59, "H20": 0.1, "H21": 0.1, "H22": 0.02, "C1": 0.51, "C2": 0.51, "C3": 0.02, "C4": 0.02, "C5": -0.02, "C6": -0.02, "C7": -0.02, "C8": 0.52, "C9": -0.02, "C10": 0.52, "C11": 0.03, "C12": -0.01, "C13": -0.01}, "mean_basin_volumes_Å3": {"N": 13.8, "H": 7.7, "Zn": 11.2, "B": 3.8, "C": 9.9}}, "structure": {"cell": {"a": 5.116, "b": 10.741, "c": 12.711, "alpha": 93.07, "beta": 90.66, "gamma": 94.55}, "sites": [["N", "2i", 0.2287, 0.2599, 0.1271], ["N", "2i", 0.2366, 0.256, 0.3921], ["H", "2i", 0.051, 0.0841, 0.4198], ["H", "2i", 0.1015, 0.4632, 0.8129], ["H", "2i", 0.0644, 0.0821, 0.0881], ["H", "2i", 0.139, 0.4621, 0.6525], ["H", "2i", 0.1575, 0.4612, 0.2765], ["H", "2i", 0.0892, 0.7319, 0.3399], ["H", "2i", 0.1135, 0.9825, 0.7516], ["H", "2i", 0.0956, 0.7238, 0.1325], ["H", "2i", 0.2279, 0.6132, 0.7422], ["H", "2i", 0.2406, 0.8361, 0.6666], ["H", "2i", 0.2194, 0.8827, 0.1469], ["H", "2i", 0.2456, 0.8389, 0.8271], ["H", "2i", 0.2229, 0.8893, 0.3379], ["H", "2i", 0.2484, 0.5971, 0.4738], ["H", "2i", 0.2811, 0.5836, -0.0041], ["H", "2i", 0.3293, 0.0504, 0.5766], ["H", "2i", 0.3414, 0.0503, 0.9303], ["H", "2i", 0.3864, 0.1824, 0.7569], ["H", "2i", 0.4962, 0.9436, 0.7498], ["H", "2i", 0.416, 0.4364, 0.153], ["H", "2i", 0.4489, 0.4254, 0.3767], ["H", "2i", 0.4712, 0.6627, 0.2384], ["Zn", "2i", 0.0051, 0.2747, 0.2607], ["B", "2i", 0.0727, 0.5165, 0.7325], ["B", "2i", 0.2694, 0.9027, 0.7492], ["C", "2i", 0.2066, 0.1528, 0.4473], ["C", "2i", 0.21, 0.1541, 0.0653], ["C", "2i", 0.275, 0.7863, 0.14], ["C", "2i", 0.2717, 0.792, 0.3395], ["C", "2i", 0.3627, 0.1345, 0.5334], ["C", "2i", 0.3655, 0.1368, 0.9787], ["C", "2i", 0.4035, 0.6696, 0.4935], ["C", "2i", 0.4069, 0.3516, 0.1025], ["C", "2i", 0.4259, 0.6599, 0.9817], ["C", "2i", 0.4286, 0.3431, 0.4223], ["C", "2i", 0.4262, 0.7607, 0.2403], ["C", "2i", 0.435, 0.7757, 0.4352], ["C", "2i", 0.4431, 0.7695, 0.0458]], "relaxed_in": "r²SCAN+rVV10", "starting_structure": "a measured one from the Crystallography Open Database"}, "ground_state": {"method": "r²SCAN+rVV10", "program": "our DFT code", "energy_above_hull_meV_per_atom": 253, "magnetic_order": "none"}, "notes_on_the_results": {"notes": ["The remaining notes are on the crystal's structure and ground state.", "Its volume ends 6% smaller than in the measured structure from which it began. The calculation leaves out thermal and zero-point expansion."]}, "run_times": {"this_property": ["Our DFT code, r²SCAN+rVV10 single point with Bader charges (80 atoms, 64 k-points): 42 s on 16 vCPUs (AMD EPYC)."]}}